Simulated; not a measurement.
{"formula": "Mg3P2", "space_group": "Ia-3", "property": "Raman spectrum", "method": {"name": "harmonic modes at Γ, from force constants, Born charges and Raman tensors by perturbation theory in r²SCAN, with Placzek's formula for a powder's areas at 532 nm and 300 K, off resonance", "program": "The DFT code, with our own scripts for the modes, their symmetries and their areas", "known_error": "In our tests on 40 insulators, half of 110 measured Raman lines were met within 1.4%, and nine in ten within 7%; the line of largest area was the one that is measured strongest in 8 of 10 crystals (whose spectra we took from memory), and no efficiency was set against a measured one."}, "notes": ["Strongest means of largest area. Widths aren't calculated, and a narrow line may stand taller.", "Only a few kinds of bond are examined in naming a mode's motion, so it may also stretch others.", "The remaining notes are on the crystal's structure and ground state.", "The gap in r²SCAN is typically 20 to 30% too narrow, by our tests."], "caution": "Some of these results are doubtful; see the notes after them.", "values": {"lines_allowed_by_symmetry": 22, "strongest_line_cm-1": 203, "strongest_line_percent_of_area": 53, "strongest_line_efficiency_1e-9_per_cm_per_sr": 280, "total_efficiency_1e-9_per_cm_per_sr": 520, "lines": [{"frequency_cm-1": 120, "symmetry": "Tg", "area_percent_of_strongest": 6, "kinetic_energy_and_motion": "Mg 51%, P 49%"}, {"frequency_cm-1": 130, "symmetry": "Tg", "area_percent_of_strongest": "<1", "kinetic_energy_and_motion": "Mg 53%, P 47%"}, {"frequency_cm-1": 160, "symmetry": "Tg", "area_percent_of_strongest": 6, "kinetic_energy_and_motion": "Mg 66%, P 34%"}, {"frequency_cm-1": 162, "symmetry": "Eg", "area_percent_of_strongest": "<1", "kinetic_energy_and_motion": "Mg 68%, P 32%"}, {"frequency_cm-1": 164, "symmetry": "Ag", "area_percent_of_strongest": 32, "kinetic_energy_and_motion": "Mg 60%, P 40%"}, {"frequency_cm-1": 187, "symmetry": "Tg", "area_percent_of_strongest": 3, "kinetic_energy_and_motion": "Mg 89%"}, {"frequency_cm-1": 198, "symmetry": "Tg", "area_percent_of_strongest": "<1", "kinetic_energy_and_motion": "Mg 93%"}, {"frequency_cm-1": 200, "symmetry": "Eg", "area_percent_of_strongest": 6, "kinetic_energy_and_motion": "Mg 99%"}, {"frequency_cm-1": 203, "symmetry": "Ag", "area_percent_of_strongest": 100, "kinetic_energy_and_motion": "Mg 95%"}, {"frequency_cm-1": 219, "symmetry": "Tg", "area_percent_of_strongest": 6, "kinetic_energy_and_motion": "Mg 72%, P 28%"}, {"frequency_cm-1": 227, "symmetry": "Tg", "area_percent_of_strongest": 11, "kinetic_energy_and_motion": "Mg 79%, P 21%"}, {"frequency_cm-1": 256, "symmetry": "Tg", "area_percent_of_strongest": 2, "kinetic_energy_and_motion": "Mg 81%, P 19%"}, {"frequency_cm-1": 260, "symmetry": "Tg", "area_percent_of_strongest": "<1", "kinetic_energy_and_motion": "Mg 60%, P 40%"}, {"frequency_cm-1": 302, "symmetry": "Tg", "area_percent_of_strongest": "<1", "kinetic_energy_and_motion": "P 56%, Mg 44%; stretches Mg–P"}, {"frequency_cm-1": 310, "symmetry": "Tg", "area_percent_of_strongest": "<1", "kinetic_energy_and_motion": "P 50%, Mg 50%; stretches Mg–P"}, {"frequency_cm-1": 314, "symmetry": "Eg", "area_percent_of_strongest": 1, "kinetic_energy_and_motion": "P 64%, Mg 36%; stretches Mg–P"}, {"frequency_cm-1": 331, "symmetry": "Ag", "area_percent_of_strongest": 6, "kinetic_energy_and_motion": "Mg 55%, P 45%; stretches Mg–P"}, {"frequency_cm-1": 334, "symmetry": "Tg", "area_percent_of_strongest": "<1", "kinetic_energy_and_motion": "Mg 55%, P 45%; stretches Mg–P"}, {"frequency_cm-1": 353, "symmetry": "Ag", "area_percent_of_strongest": "<1", "kinetic_energy_and_motion": "Mg 90%; stretches Mg–P"}, {"frequency_cm-1": 356, "symmetry": "Eg", "area_percent_of_strongest": 1, "kinetic_energy_and_motion": "Mg 97%"}, {"frequency_cm-1": 358, "symmetry": "Tg", "area_percent_of_strongest": "<1", "kinetic_energy_and_motion": "P 53%, Mg 47%; stretches Mg–P"}, {"frequency_cm-1": 388, "symmetry": "Tg", "area_percent_of_strongest": 3, "kinetic_energy_and_motion": "Mg 57%, P 43%; stretches Mg–P"}], "optical_modes_by_where_symmetry_allows_them": {"Raman": "4Ag + 4Eg + 14Tg", "infrared": "16Tu", "neither Raman nor infrared": "5Au + 5Eu"}, "mean_electronic_permittivity": 6.41}, "structure": {"cell": {"a": 12.011}, "sites": [["Mg", "48e", 0.1038, 0.1362, 0.6299], ["P", "8a", 0, 0, 0], ["P", "24d", 0.2737, 0, 0.25]], "relaxed_in": "r²SCAN", "starting_structure": "a measured one from the Crystallography Open Database"}, "ground_state": {"method": "r²SCAN", "program": "dft", "energy_above_hull_meV_per_atom": 0, "magnetic_order": "none"}, "notes_on_the_results": {"notes": ["In the vibration at 203 cm⁻¹, with the largest move of an atom taken as 0.1 Å, the first-order changes of length include −0.06 to +0.08 Å for Mg–P (2.53 to 2.63 Å long, and changing most at 2.63).", "For the three strongest lines, the sites with at least 15% of the kinetic energy are: Mg (95%) in the Ag line at 203 cm⁻¹; Mg (60%) and P2 (40%) in the Ag line at 164 cm⁻¹; Mg (79%) and P2 (21%) in the Tg line at 227 cm⁻¹. An element's sites are numbered in the structure's order.", "With a least direct gap of only 1.97 eV in r²SCAN, the Raman strengths are rough, and in our test a gap of 1.2 eV gave ZnO the wrong strongest line. They grow fast as a gap narrows, so any error in the gap shows in them, and a laser of 2.33 eV that is near the real gap, or above it, gives other strengths, by resonance.", "A separate calculation of its harmonic spectrum, by frozen waves, found no imaginary mode at its own wavevectors."]}, "run_times": {"this_property": ["r²SCAN DFPT Γ-point phonons, permittivity and Born charges with their ground state (40 atoms, 3×3×3 k-mesh, further k-points of its own for the field's response): 2.4 min on 16 vCPUs (AMD EPYC).", "r²SCAN DFPT Raman tensors and χ⁽²⁾ with their ground state (40 atoms, 3×3×3 k-mesh, further k-points of its own for the field's response): 6.3 min on 16 vCPUs (AMD EPYC).", "Together these used 2.3 vCPU-hours."]}}